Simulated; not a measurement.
{"material": "amorphous SiO₂/largely crystalline HfO₂ with an oxide layer of 50% Sc and 50% Zr", "family": "dipole layers between amorphous silica and largely crystalline hafnia", "design": {"dopant": "Sc", "codopant": "Zr", "share": 50}, "added_cations_1e14_per_cm2": {"Sc": 3.63, "Zr": 3.63}, "method": "Learned potentials made this structure. NEP89 quenched the two films, and PET-MAD relaxed them, and then, with every mass set to 25 u, melted the middle of the stack at 5000 K, held it at 3200 K for 4.5 ps, cooled it to 1400 K in 9 ps and then to 100 K, and relaxed it. r²SCAN at 500 eV (PAW, Γ point, dipole correction) then relaxed it for up to 12 steps, towards 0.12 eV/Å. Atoms tagged 0 stayed where the potentials put them, and those tagged 2 moved as one body. The undoped stacks' and crystalline oxides' values were calculated beforehand in the DFT code, with the same PAW files. A threshold shift is the vacuum step of a blank, which is the same stack with a layer of HfO₂, less this stack's.", "check_against_measurements": "This method missed its check: for six elements, differences between mean shifts were 0.32 V off, where 0.25 was allowed and predicting no change gives 0.44. That supports a large change's direction, and not its size. The other quantities are unchecked. Measured with Sc alone, in other stacks: −0.05 V for a whole film of its oxide, with fixed charge taken out (Adachi et al., ECS Transactions 11(4), 157, 2007). No measured shift was compared for Zr.", "limits": "There is no silicon channel, gate metal or fixed charge, and the layer was put at the interface by hand. The potentials have no explicit long-range electrostatics. PET-MAD's energies favour large dipoles more than r²SCAN's do, so it probably exaggerates differences between layers. The slab's free faces can set its gap. The melt's height is fixed by an assumed volume for each oxide, which the added thickness mostly repeats.", "note": "This is one small glass. Its step scatters from glass to glass by 0.6 to 1.2 V, depending on the layer, so only the mean of many is a prediction. A state's shares are as the DFT code divides it among the atoms, and another division would give other shares.", "zero_of_the_shifts": "The blank only adds HfO₂ to HfO₂, which should shift nothing, yet its vacuum step lies 0.26 ± 0.05 V from that of the stack with no layer, for an unknown cause. So the zero of these shifts is unsure by about that much, and those from the blank were mostly more negative than the measured ones. This layer's mean shift is negative from the blank and positive from the stack with no layer, so the calculation doesn't show which way it moves a threshold.", "threshold_shift_of_all_cells_V": {"mean": -0.01, "standard_error": 0.059, "cells": 127, "mean_from_the_stack_with_no_layer": 0.251}, "r2SCAN": {"vacuum_step_hafnia_less_silica_eV": -1.506, "slab_gap_eV": 3.942, "highest_filled_state_shares": {"O": 0.93, "Si": 0.0, "Hf": 0.02, "Zr": 0.03, "Sc": 0.02}, "lowest_empty_state_shares": {"O": 0.33, "Si": 0.0, "Hf": 0.18, "Zr": 0.27, "Sc": 0.22}, "threshold_shift_V": -0.053, "largest_force_left_eV_per_angstrom": 0.303, "dopants": {"Sc": {"effective_coordination_number": 4.29, "oxygen_bond_angstrom": 2.064, "share_of_its_oxygens_on_Si": 0.15, "share_of_its_oxygens_on_Hf": 0.54}, "Zr": {"effective_coordination_number": 5.3, "oxygen_bond_angstrom": 2.088, "share_of_its_oxygens_on_Si": 0.3, "share_of_its_oxygens_on_Hf": 0.6}}, "Si_O_Si_bridges": 44, "oxygens_on_one_Si": 8, "O_O_bonds": 0}, "structure_from_the_learned_potentials": {"cell_angstrom": [10.5, 10.5, 29.0], "elements": "O O Si O O O O Si Si O O Si O O O Si O O Si Si Si O O Si O O O Si O O Si Si O O O O O Si Si O O O Si Si O O Si O O Si O O O O O O O O O Si O Si Si O O O O Si Si O O Si O Hf O Hf O Hf Hf O O Hf Hf O O O O Hf O O O O O O O Hf O Hf O Hf O Hf O O Hf O O Hf O O O Hf O Hf O O O O O Hf O O O Hf O O O O Hf Hf O Hf Hf Hf O O O Hf O O O O O Hf Zr O O O O O O O O Sc Sc O Sc Zr Zr O O O O Sc Zr O", "tags": "0111010001010011100100100000110011000100101011101110101000011010111101111122111211212222112221121111121221112222222211111211121212211212222112221111111111111111111111", "positions_angstrom": [[2.293, 9.936, 7.185], [8.001, 0.546, 9.591], [7.146, 9.533, 13.23], [3.151, 5.198, 10.901], [10.026, 10.475, 7.39], [9.99, 7.94, 11.64], [7.614, 9.796, 6.081], [3.198, 8.731, 6.591], [0.568, 2.601, 8.658], [3.88, 1.075, 12.554], [9.346, 1.275, 5.293], [5.44, 1.203, 12.176], [1.461, 1.271, 8.666], [9.196, 4.045, 5.425], [5.675, 2.808, 12.254], [6.407, 6.168, 9.849], [7.535, 9.048, 11.733], [6.15, 9.936, 8.237], [1.002, 10.329, 8.084], [7.007, 3.663, 11.884], [3.392, 6.002, 7.467], [3.493, 7.612, 7.743], [8.147, 6.843, 13.028], [0.441, 7.893, 5.79], [5.853, 1.203, 6.275], [0.282, 7.858, 7.432], [1.754, 5.787, 7.533], [6.083, 5.442, 6.732], [7.765, 6.973, 10.267], [5.612, 0.463, 10.743], [0.398, 6.431, 8.242], [9.341, 2.633, 6.214], [6.584, 4.766, 10.731], [3.59, 2.775, 10.462], [2.081, 8.043, 5.518], [0.166, 2.857, 7.116], [4.703, 9.292, 6.109], [3.035, 4.093, 9.712], [6.062, 10.117, 6.62], [10.09, 9.16, 5.209], [3.866, 6.731, 12.848], [6.029, 2.026, 8.736], [3.665, 6.708, 11.239], [9.2, 10.286, 5.985], [0.858, 9.676, 9.643], [1.511, 3.789, 9.251], [0.803, 10.458, 11.122], [9.614, 5.577, 7.647], [2.462, 3.244, 12.916], [2.876, 2.135, 11.814], [9.773, 2.509, 9.568], [6.267, 6.156, 8.175], [6.398, 5.923, 15.158], [4.55, 5.86, 6.266], [1.638, 1.336, 11.218], [10.116, 6.56, 5.278], [7.469, 5.895, 5.959], [5.995, 3.833, 6.736], [8.076, 2.392, 7.194], [6.419, 0.573, 9.363], [6.451, 0.487, 13.225], [9.087, 5.544, 6.07], [8.909, 1.524, 10.486], [3.85, 4.76, 8.436], [1.229, 9.63, 12.429], [2.302, 7.582, 10.962], [5.047, 6.941, 10.409], [0.774, 6.986, 11.203], [6.465, 2.39, 7.218], [8.01, 2.54, 11.325], [0.275, 6.465, 9.778], [8.348, 7.627, 11.646], [4.902, 2.193, 18.761], [8.333, 0.478, 19.71], [4.634, 0.485, 21.781], [8.126, 1.747, 23.36], [1.273, 9.541, 17.985], [1.109, 5.923, 19.47], [2.957, 8.219, 17.842], [6.372, 2.898, 23.789], [3.657, 5.344, 14.932], [6.315, 8.69, 18.253], [9.872, 4.333, 22.258], [0.379, 1.483, 17.684], [4.634, 5.735, 21.776], [9.879, 0.457, 23.734], [1.123, 0.491, 21.777], [4.628, 6.995, 23.358], [9.387, 3.091, 16.263], [8.3, 9.951, 17.97], [9.882, 8.148, 23.787], [8.13, 8.463, 21.974], [4.631, 8.462, 21.969], [6.38, 10.119, 20.01], [8.515, 9.364, 14.114], [4.627, 1.747, 23.36], [6.134, 8.462, 13.954], [4.593, 5.983, 19.626], [1.048, 4.148, 18.276], [6.385, 3.496, 18.322], [4.554, 9.789, 18.091], [1.124, 1.748, 23.359], [4.783, 7.274, 18.122], [1.123, 3.215, 21.968], [1.125, 6.998, 23.354], [7.79, 2.154, 18.707], [9.917, 6.966, 19.305], [9.693, 3.158, 18.449], [6.383, 0.457, 23.732], [4.626, 3.209, 21.966], [2.876, 5.705, 23.72], [9.879, 9.585, 22.261], [8.122, 5.741, 21.777], [2.875, 4.328, 22.255], [8.124, 3.214, 21.97], [1.118, 5.738, 21.774], [2.61, 1.706, 19.631], [2.843, 2.777, 16.502], [2.827, 7.074, 19.695], [7.944, 7.457, 14.998], [0.344, 0.328, 15.233], [2.876, 8.145, 23.786], [2.991, 4.579, 20.074], [4.408, 0.483, 19.677], [9.821, 4.509, 20.127], [6.377, 5.706, 23.733], [9.018, 5.842, 15.615], [6.376, 8.147, 23.791], [1.047, 0.394, 19.617], [6.382, 9.581, 22.263], [8.134, 0.49, 21.779], [2.918, 3.261, 18.483], [8.292, 5.969, 19.687], [6.375, 4.332, 22.26], [4.499, 4.595, 17.906], [9.874, 2.899, 23.787], [2.876, 0.456, 23.728], [8.128, 6.995, 23.362], [2.875, 2.897, 23.785], [2.815, 9.779, 20.154], [9.906, 9.754, 20.166], [1.128, 8.465, 21.964], [9.873, 5.707, 23.73], [2.879, 9.581, 22.26], [10.12, 9.953, 16.877], [3.554, 8.094, 15.935], [7.641, 4.073, 13.327], [9.896, 8.23, 15.906], [9.961, 1.78, 19.94], [1.575, 6.703, 17.558], [6.266, 4.609, 20.059], [1.187, 7.161, 14.289], [8.121, 4.691, 18.101], [0.227, 8.985, 13.921], [0.778, 2.394, 15.799], [0.778, 5.692, 12.132], [0.481, 6.323, 15.89], [7.888, 4.26, 15.272], [4.738, 7.123, 14.709], [6.907, 8.175, 16.518], [0.98, 4.425, 15.039], [6.732, 7.241, 19.619], [9.784, 0.524, 11.388], [4.392, 3.898, 15.903], [2.057, 5.134, 13.522], [6.316, 3.334, 16.264]]}, "structure_after_r2SCAN": {"cell_angstrom": [10.5, 10.5, 29.0], "elements": "O O Si O O O O Si Si O O Si O O O Si O O Si Si Si O O Si O O O Si O O Si Si O O O O O Si Si O O O Si Si O O Si O O Si O O O O O O O O O Si O Si Si O O O O Si Si O O Si O Hf O Hf O Hf Hf O O Hf Hf O O O O Hf O O O O O O O Hf O Hf O Hf O Hf O O Hf O O Hf O O O Hf O Hf O O O O O Hf O O O Hf O O O O Hf Hf O Hf Hf Hf O O O Hf O O O O O Hf Zr O O O O O O O O Sc Sc O Sc Zr Zr O O O O Sc Zr O", "tags": "0111010001010011100100100000110011000100101011101110101000011010111101111122111211212222112221121111121221112222222211111211121212211212222112221111111111111111111111", "positions_angstrom": [[2.293, 9.936, 7.185], [8.042, 0.49, 9.517], [6.854, 9.46, 13.37], [3.13, 5.109, 10.916], [10.026, 10.475, 7.39], [9.949, 7.885, 11.729], [7.614, 9.796, 6.081], [3.198, 8.731, 6.591], [0.568, 2.601, 8.658], [3.849, 0.924, 12.434], [9.346, 1.275, 5.293], [5.408, 1.135, 12.119], [1.461, 1.271, 8.666], [9.196, 4.045, 5.425], [5.599, 2.747, 12.156], [6.354, 6.17, 9.845], [7.606, 9.123, 11.948], [6.15, 9.936, 8.237], [1.002, 10.329, 8.084], [6.936, 3.6, 11.767], [3.392, 6.002, 7.467], [3.493, 7.612, 7.743], [8.096, 6.826, 13.05], [0.441, 7.893, 5.79], [5.853, 1.203, 6.275], [0.282, 7.858, 7.432], [1.754, 5.787, 7.533], [6.083, 5.442, 6.732], [7.648, 7.046, 10.337], [5.676, 0.382, 10.72], [0.398, 6.431, 8.242], [9.341, 2.633, 6.214], [6.55, 4.726, 10.632], [3.53, 2.712, 10.434], [2.081, 8.043, 5.518], [0.166, 2.857, 7.116], [4.703, 9.292, 6.109], [3.022, 4.056, 9.691], [6.062, 10.117, 6.62], [10.09, 9.16, 5.209], [3.675, 6.624, 12.858], [6.029, 2.026, 8.736], [3.594, 6.636, 11.254], [9.2, 10.286, 5.985], [0.867, 9.695, 9.646], [1.492, 3.805, 9.233], [0.801, 10.454, 11.136], [9.614, 5.577, 7.647], [2.727, 3.139, 13.076], [2.894, 2.088, 11.83], [9.782, 2.489, 9.584], [6.267, 6.156, 8.175], [6.128, 5.669, 14.884], [4.55, 5.86, 6.266], [1.552, 1.389, 11.334], [10.116, 6.56, 5.278], [7.469, 5.895, 5.959], [5.995, 3.833, 6.736], [8.076, 2.392, 7.194], [6.455, 0.569, 9.338], [6.285, 0.466, 13.29], [9.087, 5.544, 6.07], [8.906, 1.469, 10.453], [3.85, 4.76, 8.436], [1.265, 9.544, 12.371], [2.224, 7.473, 10.888], [4.972, 6.883, 10.419], [0.696, 6.912, 11.158], [6.465, 2.39, 7.218], [7.895, 2.43, 11.223], [0.084, 6.578, 9.738], [8.278, 7.668, 11.7], [4.291, 1.762, 18.433], [7.694, 0.031, 19.35], [3.996, -0.007, 21.427], [7.488, 1.254, 23.006], [0.572, 9.15, 17.599], [0.498, 5.425, 19.159], [2.302, 7.908, 17.736], [5.734, 2.406, 23.435], [3.341, 5.204, 14.95], [5.686, 8.312, 17.98], [9.234, 3.84, 21.903], [-0.296, 1.04, 17.332], [3.996, 5.242, 21.421], [9.241, -0.036, 23.38], [0.485, -0.002, 21.422], [3.99, 6.502, 23.003], [8.9, 2.747, 15.934], [7.639, 9.492, 17.617], [9.244, 7.655, 23.433], [7.492, 7.97, 21.62], [3.993, 7.969, 21.614], [5.746, 9.688, 19.694], [7.98, 9.333, 14.55], [3.989, 1.255, 23.006], [5.771, 8.305, 13.698], [3.906, 5.467, 19.297], [0.45, 3.678, 17.889], [5.735, 3.074, 17.924], [3.949, 9.423, 17.795], [0.486, 1.255, 23.004], [4.145, 6.895, 17.966], [0.485, 2.722, 21.613], [0.487, 6.506, 23.0], [7.159, 1.718, 18.327], [9.327, 6.464, 18.998], [9.07, 2.706, 18.104], [5.745, -0.036, 23.377], [3.988, 2.716, 21.611], [2.238, 5.213, 23.365], [9.241, 9.092, 21.906], [7.484, 5.248, 21.422], [2.237, 3.836, 21.9], [7.486, 2.721, 21.615], [0.48, 5.246, 21.42], [1.97, 1.23, 19.217], [2.261, 2.314, 16.128], [2.18, 6.592, 19.496], [7.59, 7.194, 14.934], [-0.035, 0.077, 14.866], [2.238, 7.652, 23.431], [2.332, 4.071, 19.741], [3.756, 0.082, 19.35], [9.197, 4.01, 19.774], [5.739, 5.213, 23.379], [8.612, 5.57, 15.617], [5.738, 7.654, 23.436], [0.375, -0.07, 19.22], [5.744, 9.088, 21.908], [7.496, -0.003, 21.424], [2.342, 2.808, 18.091], [7.677, 5.5, 19.332], [5.737, 3.839, 21.905], [3.874, 4.14, 17.584], [9.236, 2.406, 23.433], [2.238, -0.037, 23.373], [7.49, 6.502, 23.007], [2.237, 2.404, 23.431], [2.18, 9.27, 19.737], [9.254, 9.299, 19.824], [0.49, 7.972, 21.609], [9.235, 5.214, 23.375], [2.241, 9.088, 21.906], [9.432, 9.721, 16.362], [3.005, 7.903, 15.818], [7.584, 4.025, 13.171], [9.62, 7.881, 15.599], [9.322, 1.313, 19.587], [1.069, 6.285, 17.33], [5.659, 4.178, 19.697], [1.004, 6.89, 14.093], [7.48, 4.242, 17.7], [0.205, 8.705, 13.735], [0.276, 2.097, 15.464], [0.676, 5.509, 11.904], [0.08, 5.984, 15.648], [7.414, 4.038, 15.141], [4.429, 7.028, 14.803], [6.059, 7.791, 16.168], [0.647, 4.168, 14.714], [6.291, 6.878, 19.222], [9.769, 0.486, 11.383], [3.771, 3.371, 15.288], [1.883, 5.05, 13.399], [5.692, 3.014, 15.87]]}, "run_times": ["melt and quench of 2 cells with the learned potential PET-MAD, 64 runs (166 atoms): 2,042 to 5,586 s each on 4 vCPUs (AMD EPYC, Intel Xeon).", "r²SCAN relaxation, 128 runs (166 atoms): 121 to 901 s each on 16 vCPUs (AMD EPYC, Intel Xeon).", "HSE06 single point, 4 runs (166 atoms): 577 to 1,641 s each on 16 vCPUs (AMD EPYC, Intel Xeon)."]}